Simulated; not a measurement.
{"formula": "TaTcS4", "space_group": "Pm", "property": "spin–orbit splittings at the band edges", "method": {"name": "r²SCAN with spin–orbit coupling", "program": "dft", "known_error": "In our tests on 11 semiconductors with no atom heavier than tellurium, r²SCAN's split-off energies were typically 5% under the measured ones (in Carrier and Wei, arXiv:cond-mat/0403409), while its gaps are usually too narrow, and its spin splittings have had only one test against measurement (Sakano et al., arXiv:1205.3005)."}, "notes": ["The bands, and so the gap, were made self-consistent with spin–orbit coupling, with no atom moved.", "Coordinates of k are in the reciprocal axes of the conventional cell."], "caution": "Some of these results are doubtful; see the notes after them.", "structure": {"cell": {"a": 5.545, "b": 3.21, "c": 6.467, "beta": 107.08}, "sites": [["Ta", "1a", 0, 0, 0], ["Tc", "1b", 0.5003, 0.5, 0.0002], ["S", "1a", 0.2526, 0, 0.7517], ["S", "1a", 0.4223, 0, 0.248], ["S", "1b", 0.7373, 0.5, 0.7457], ["S", "1b", 0.9119, 0.5, 0.2553]], "relaxed_in": "r²SCAN+rVV10", "starting_structure": "a guess, made by putting other elements into another crystal's structure, and relaxing or resizing it with learned potentials"}, "values": {"r²SCAN_gap_without_the_coupling_eV": 0.46, "r²SCAN_gap_with_the_coupling_eV": 0.44, "valence_top_at": "zone-boundary point k = (0, 0, 0.5)", "conduction_bottom_at": "near k = (0, 0.43, 0)", "valence_spin_splitting_meV": 0, "valence_spin_splitting_coefficient_α_eV_Å": 0.1, "conduction_spin_splitting_meV": 32, "conduction_spin_splitting_coefficient_α_eV_Å": 0.12}, "ground_state": {"method": "r²SCAN+rVV10", "program": "dft", "energy_above_hull_meV_per_atom": 0, "magnetic_order": "none"}, "notes_on_the_results": {"notes": ["r²SCAN's gap with the coupling, 0.44 eV, is well under HSE06's with spin–orbit coupling, 0.93, which can make the spin splittings many times too large.", "Without the coupling, neither edge is a threefold level that lies clear of the other bands, so no split-off energy is given.", "Spins at the valence edge: the band's two branches lie within 1 meV of each other. Near the zone-boundary point k = (0, 0, 0.5) they part by 2αk, with a linear coefficient α of 0.10 eV Å along [0 1 0] and next to nothing across it. The spins keep mostly to one axis, along [0 0 1]. Their component along it makes up 94% of their squared length, with each direction of k weighted by its splitting squared. Rashba's pattern makes up 49% of the spins' squared length, with the same weights.", "Spins at the conduction edge: the band's two branches lie 32 meV apart. The edge lies 0.140 Å⁻¹ from the zone-boundary point k = (0, 0.5, 0), where time reversal makes them meet, and 14 meV lower than the band there. Near that point they part by 2αk, with a linear coefficient α of 0.12 eV Å along [0 1 0] and next to nothing across it. The spins keep mostly to one axis, roughly along [1 0 3]. Their component along it makes up 96% of their squared length, with each direction of k weighted by its splitting squared. Rashba's pattern makes up 31% of the spins' squared length, with the same weights.", "The remaining notes are on the crystal's structure and ground state.", "In r²SCAN+rVV10, a gap as narrow as this crystal's is often half the real one, or less."]}, "run_times": {"this_property": ["r²SCAN single point, 2 runs (6 atoms): 8 s (96 k-points) and 17 s (336 k-points) on 4 vCPUs (Intel Xeon).", "r²SCAN single point with band energies (6 atoms, 200 k-points, bands at 323 k-points): 8 s on 16 vCPUs (Intel Xeon).", "r²SCAN single point with band energies (6 atoms, 200 k-points, bands at 41 k-points): 25 s on 4 vCPUs (Intel Xeon).", "r²SCAN+SOC single point with band energies (6 atoms, 140 k-points, with a search for the band edges over many further k-points): 17 s on 16 vCPUs (Intel Xeon).", "Together these used 10 vCPU-minutes."]}}